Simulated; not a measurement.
{"formula": "IrWO6", "space_group": "P2_1/c", "property": "electric field gradients and quadrupole couplings", "method": {"name": "r²SCAN", "program": "dft", "known_error": "These runs use the DFT code's usual PAW data, as the ground state did."}, "notes": ["The gradients are for atoms at rest. Vzz is the tensor's principal value of largest size. A coupling is the size of eQVzz/h, for the isotope's tabulated quadrupole moment Q (Stone, IAEA, INDC(NDS)-0833, 2021). A site's number counts its element's sites in the structure's order.", "Spin–orbit coupling is left out, which can move the gradients at and beside Ir and W. In our tests it moved some heavy elements' by next to nothing, and Bi's in Bi₂Se₃ by over half.", "We haven't compared a gradient at W with measurement, so the known error doesn't cover it.", "The gradients are those of the magnetic state, whose order, uneven filling of the orbitals or slight distortion can give a site a gradient or an asymmetry that the structure's symmetry forbids. Where it makes a site's atoms differ, the largest is given. An NQR line leaves out the hyperfine field of that order, which would split it.", "The gradient at Ir depends on how its open d shell is filled, which spin–orbit coupling, left out here, can change. In our tests on four salts of Fe with nearly degenerate d orbitals, the splittings were mostly 1.6 to 3 times too large.", "The remaining notes are on the crystal's structure and ground state.", "Without a U, r²SCAN can turn an insulating oxide or halide with moments into a metal.", "The magnetic orders were compared without spin–orbit coupling, which is strong on Ir, and can change which is lowest.", "r²SCAN can give a metal moments that are too large, or that the real one lacks, and can choose the wrong order."], "caution": "Some of these results are doubtful; see the notes after them.", "values": {"sites": {"Ir": {"Vzz_1e21_V_per_m2": -0.6, "asymmetry": 0.72, "Vzz_axis": "at 24° to its shortest bond (to O)", "isotope": "191Ir", "quadrupole_coupling_size_MHz": 11.7, "highest_NQR_line_MHz": 6.36}, "W": {"Vzz_1e21_V_per_m2": -1.26, "asymmetry": 0.45}, "O1": {"Vzz_1e21_V_per_m2": 7.44, "asymmetry": 0.1, "isotope": "17O", "quadrupole_coupling_size_MHz": 4.6, "highest_NQR_line_MHz": 1.38}, "O2": {"Vzz_1e21_V_per_m2": 7.5, "asymmetry": 0.07, "isotope": "17O", "quadrupole_coupling_size_MHz": 4.65, "highest_NQR_line_MHz": 1.39}, "O3": {"Vzz_1e21_V_per_m2": 7.47, "asymmetry": 0.11, "isotope": "17O", "quadrupole_coupling_size_MHz": 4.63, "highest_NQR_line_MHz": 1.38}}}, "structure": {"cell": {"a": 5.217, "b": 5.268, "c": 9.097, "beta": 125}, "sites": [["Ir", "2a", 0, 0, 0], ["W", "2d", 0.5, 0, 0.5], ["O", "4e", 0.1821, 0.2118, 0.4724], ["O", "4e", 0.3046, 0.0077, 0.2494], ["O", "4e", 0.2613, 0.7106, 0.4722]], "relaxed_in": "r²SCAN", "starting_structure": "a calculated one from the Alexandria database"}, "ground_state": {"method": "r²SCAN", "program": "dft", "energy_above_hull_meV_per_atom": 113, "magnetic_order": "antiferromagnetic"}, "notes_on_the_results": {"notes": ["At Ir, a coarser mesh of k-points changes the gradient by 10%.", "By Löwdin's projections in the DFT code, Ir's d orbitals hold 6.51 electrons, and dxy + dx²−y² − (dxz + dyz)/2 − dz² is −0.01, with z along the axis of Vzz. These counts move charge from anions to cations, so they compare only between sites with like neighbours, and to about 0.03 electron. A positive imbalance makes Vzz more positive, but uneven p orbitals, which aren't counted, often outweigh it.", "The gradient at Ir is less sure than the known error says.", "At W, O1, O2 and O3, a coarser mesh of k-points may change the gradient by up to a quarter, or by 0.04 × 10²¹ V/m² where it is small.", "The remaining notes are on the crystal's structure and ground state.", "Spin–orbit coupling takes the ground state's density of states at the Fermi level from 0.15 to 0.20 per eV per atom."]}, "run_times": {"this_property": ["r²SCAN single point with electric field gradients (16 atoms, 864 k-points, spin-polarised): 80 s on 16 vCPUs (Intel Xeon).", "r²SCAN single point with electric field gradients on a coarser k-mesh as a check (16 atoms, 420 k-points, spin-polarised): 87 s on 16 vCPUs (Intel Xeon).", "r²SCAN single point (16 atoms, 420 k-points, spin-polarised): 65 s on 16 vCPUs (AMD EPYC).", "Together these used 62 vCPU-minutes."]}}